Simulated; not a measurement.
{"formula": "CdZn3Se4", "space_group": "P-43m", "property": "self-trapping of a carrier as a small polaron", "of": {"carrier": "hole"}, "method": {"name": "r²SCAN supercell at one k-point, searched from several distortions in PBEsol, with the carrier's self-interaction avoided by taking its energy from an orbital of the distorted, neutral cell and its forces from a run with a twentieth of it, and corrected for the cell's size", "program": "VASP 6.6.1, with our DFT code for the permittivities, and pydefect 0.10.1 for the correction", "known_error": "In 34 cases in oxides and halides, of which only three were free holes, it agreed with measurement on whether a carrier traps itself."}, "notes": ["The remaining notes are on the crystal's structure and ground state.", "The gap in r²SCAN is typically 20 to 30% too narrow, by our tests."], "caution": "Some of these results are doubtful; see the notes after them.", "values": {"trapping_energy_eV": 0.0}, "structure": {"cell": {"a": 5.783}, "sites": [["Cd", "1a", 0, 0, 0], ["Zn", "3c", 0, 0.5, 0.5], ["Se", "4e", 0.2615, 0.2615, 0.2615]], "relaxed_in": "r²SCAN", "starting_structure": "a calculated one from the Materials Project"}, "ground_state": {"method": "r²SCAN", "program": "our DFT code", "energy_above_hull_meV_per_atom": 14, "magnetic_order": "none"}, "notes_on_the_results": {"notes": ["The supercell has 48 atoms, and its images lie 10.0 Å apart. In that cell, at one mean-value k-point, away from Γ, VASP relaxed three starting distortions with PBEsol, in which none bound the hole, and then the likeliest that hadn't stayed localised with r²SCAN. In r²SCAN, at that k-point, the undistorted cell's highest filled orbital is 78% on Se, 15% on Zn and 7% on Cd, counting only what lies within spheres about the atoms.", "No self-trapped hole was found. Held on a pair of Se that were 4.09 Å apart, it costs 0.7 eV more than a free one in PBEsol. From the likeliest other starting structure it spread too far to count as localised in both functionals, even when the forces that it exerts on the atoms were artificially increased. So the trapping energy is given as 0. A large polaron, wider than the cell, isn't ruled out.", "A starting distortion around a single atom was calculated for Se, and for no other element. The valence-band top is mixed with Zn's 3d levels, which r²SCAN puts too high. That favours a free hole, so a hole that would trap itself may have been missed.", "The remaining notes are on the crystal's structure and ground state.", "Learned potentials relaxed some other structures of this formula and put them higher, and DFT didn't calculate them, so one may still be lower."]}, "run_times": {"this_property": ["Our DFT code, r²SCAN single point (8 atoms, 54 k-points): 6 s on 4 vCPUs (Intel Xeon).", "Our DFT code, r²SCAN DFPT Γ-point phonons, permittivity and Born charges with their ground state (8 atoms, 5×5×5 k-mesh, 7×7×7 k-mesh for the density and further k-points of its own for the field's response): 54 s on 16 vCPUs (Intel Xeon).", "pydefect, finite-size charge corrections: 3 s on 4 vCPUs (Intel Xeon)."]}}